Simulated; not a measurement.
{"formula": "Fe4AgAl5", "space_group": "P4/mmm", "property": "orbital make-up of the electronic states", "method": {"name": "r²SCAN, with Löwdin's projections of the states", "program": "our DFT code", "known_error": "In our tests on 61 crystals, our DFT code and VASP agreed within 0.05 eV on a centre and 1 point on a share nine times in ten, but another choice of orbitals often changes a share by 10 to 60% of itself, and typically moves a centre by 0.1 eV, or by 0.3 for an early metal's d and 0.7 for a metal's p."}, "notes": ["Our DFT code projects the states on free atoms' orbitals, made orthogonal by Löwdin's method, and our own script averages over energy, so counts and shares are approximate.", "A shell's centre is the mean energy of the middle 80% of its filled states, over all its element's atoms, and its marks are the means around their 10% and 90% points. Its count includes its share of the bonds, so a formally empty shell has one too.", "Energies are from the Fermi level, and states are counted down to −12 eV, or −17 for Al 3p. A shell may have gaps between its marks, so its centre is a mean and needn't be a level. Weight in a distant band can pull a mark far out, and the centre too.", "Densities of states are of both spins, and are converged to about 5%, except beside narrow peaks and in dips. Those at the Fermi level are averaged over about 0.1 eV, so beside a steep edge they take in its tail.", "The rest of the states lies in shells that aren't named, such as most elements' outer s, or in no orbital, as between the atoms. Most metals' empty p shells aren't projected on, so their neighbours' counts and shares take in part of that weight.", "The remaining notes are on the crystal's structure and ground state.", "r²SCAN puts the magnetic metals Cr, Fe and Co too low in energy beside many of their compounds, so one that has been made can seem unstable, most of all where that element is among its competing phases.", "r²SCAN can give a metal moments that are too large, or that the real one lacks, and can choose the wrong order."], "structure": {"cell": {"a": 2.981, "c": 14.634}, "sites": [["Fe", "2g", 0, 0, 0.2142], ["Fe", "2g", 0, 0, 0.4102], ["Ag", "1a", 0, 0, 0], ["Al", "1d", 0.5, 0.5, 0.5], ["Al", "2h", 0.5, 0.5, 0.1246], ["Al", "2h", 0.5, 0.5, 0.3095]], "relaxed_in": "r²SCAN", "starting_structure": "a calculated one from the Alexandria database"}, "values": {"filled_shells": {"Fe 3d": {"electrons_per_atom": 7.0, "centre_eV": -2.23, "lower_mark_eV": -4.3, "upper_mark_eV": -0.7}, "Ag 4d": {"electrons_per_atom": 9.7, "centre_eV": -6.15, "lower_mark_eV": -7.4, "upper_mark_eV": -4.7}, "Al 3p": {"electrons_per_atom": 2.4, "centre_eV": -4.2, "lower_mark_eV": -8.1, "upper_mark_eV": -1.3}}, "states_at_the_fermi_level_per_eV_per_atom": 0.41, "mean_states_per_eV_per_atom_in_ranges_from_the_fermi_level": {"−1.5 to 0 eV": 0.78, "−0.3 to 0 eV": 0.39, "0 to 0.3 eV": 0.53, "0 to 1.5 eV": 0.51}, "shares_at_the_fermi_level_percent": {"Fe 3d": 70, "Al 3p": 17, "Ag 4d": 1, "the rest": 12}, "states_at_the_fermi_level_per_eV_per_atom_of_its_element": {"Fe 3d": 0.72, "Ag 4d": 0.041, "Al 3p": 0.14}}, "ground_state": {"method": "r²SCAN", "program": "our DFT code", "energy_above_hull_meV_per_atom": 58, "magnetic_order": "antiferromagnetic"}, "notes_on_the_results": {"notes": ["Within 1.5 eV of the Fermi level the density of states, per eV and atom and averaged over about 0.1 eV, is highest (1.11) at −1.15 eV. Within 1.5 eV of the Fermi level it is lowest (0.38) at the upper end of that range."]}, "run_times": {"this_property": ["Our DFT code, r²SCAN single point with density of states (20 atoms, 243 k-points, 1,280-point k-mesh for the density of states, spin-polarised): 39 s on 16 vCPUs (AMD EPYC)."]}}